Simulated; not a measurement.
{"formula": "Ca2MgAu2", "space_group": "C2/m", "property": "plasma frequency and Fermi velocity", "method": {"name": "r²SCAN", "program": "The DFT code and BoltzTraP2 26.3.1", "known_error": "In our tests on 28 metals, its plasma frequencies missed the measured ones by 13% in the median and were mostly too high, most of all in the magnets Fe and FeSn, at 1.7 and 2.6 times the measured."}, "notes": ["BoltzTraP2 interpolated the bands from 1782 irreducible k-points. The sums over the Fermi surface are at 300 K, without spin–orbit coupling. The plasma frequency is Drude's, unscreened. All electrons are taken to have one mean free path λ, which isn't calculated. Correlations that make electrons heavier are left out."], "values": {"plasma_frequency_eV": 4.06, "rms_fermi_velocity_1e5_m_per_s": 5.52, "resistivity_times_mean_free_path_1e-16_ohm_m2": 18.2, "lowest_plasma_frequency_eV": 3.84, "highest_plasma_frequency_eV": 4.19, "resistivity_times_mean_free_path_along_best_axis_1e-16_ohm_m2": 17.1, "resistivity_times_mean_free_path_along_worst_axis_1e-16_ohm_m2": 20.2}, "structure": {"cell": {"a": 12.14, "b": 4.29, "c": 10.95, "beta": 119.77}, "sites": [["Ca", "4i", 0.0175, 0, 0.1789], ["Ca", "4i", 0.1797, 0, 0.6037], ["Mg", "4i", 0.2855, 0, 0.1272], ["Au", "4i", 0.3658, 0, 0.9302], ["Au", "4i", 0.4819, 0, 0.6208]], "relaxed_in": "r²SCAN", "starting_structure": "a calculated one from the Alexandria database"}, "ground_state": {"method": "r²SCAN", "program": "dft", "energy_above_hull_meV_per_atom": 42, "magnetic_order": "none"}, "notes_on_the_results": {"notes": ["The plasma frequency is 4.19 eV along b, 4.15 at 3° from [101] and 3.84 at 10° from [10−1], with a root mean square of 4.06. On their own k-mesh, these sums have 0.51 states per eV and atom at the Fermi level.", "The resistivity times λ is 17.1 × 10⁻¹⁶ Ω m² along b, 17.6 at 9° from the normal to the bc plane and 20.2 at 9° from c, with a harmonic mean of 18.2."]}, "run_times": {"this_property": ["r²SCAN single point with band energies, 8 runs (10 atoms, 200 k-points): from 8 s (bands at 112 k-points) to 50 s (bands at 891 k-points) on 16 vCPUs, summing to 4.5 min.", "BoltzTraP2, band interpolation and Boltzmann transport, 4 runs (10 atoms): from 5 s (7 bands, 112 irreducible k-points) to 17 s (7 bands, 1,782 irreducible k-points) on 4 vCPUs (AMD EPYC), summing to 34 s.", "Together these used 74 vCPU-minutes."]}}